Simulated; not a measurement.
{"formula": "YIrZn11", "space_group": "C2/m", "property": "Mössbauer parameters", "of": {"nucleus": "193Ir"}, "method": {"name": "r²SCAN", "program": "dft", "known_error": "These runs use's own PAW data, which differ from the ground state's."}, "notes": ["Spin–orbit coupling is left out, which can move the gradients at and beside Ir. In our tests it moved some heavy elements' by next to nothing, and Bi's in Bi₂Se₃ by over half."], "structure": {"cell": {"a": 5.088, "b": 12.57, "c": 6.641, "beta": 111.52}, "sites": [["Y", "2a", 0, 0, 0], ["Ir", "2c", 0, 0, 0.5], ["Zn", "2d", 0, 0.5, 0.5], ["Zn", "4e", 0.25, 0.25, 0], ["Zn", "8j", 0.1085, 0.3902, 0.2163], ["Zn", "8j", 0.1581, 0.1753, 0.3555]], "relaxed_in": "r²SCAN", "starting_structure": "a calculated one from the Alexandria database"}, "values": {"sites": {"Ir": {"isomer_shift_mm_per_s": -0.43, "quadrupole_splitting_mm_per_s": -0.37, "Vzz_1e21_V_per_m2": -2.41, "asymmetry": 0.25, "Vzz_axis": "at 89° to its shortest bond (to Zn)"}}}, "ground_state": {"method": "r²SCAN", "program": "dft", "energy_above_hull_meV_per_atom": 29, "magnetic_order": "none"}, "notes_on_the_results": {"notes": ["The parameters are for atoms at rest. Velocities are for the γ ray of 73 keV. The splitting has the sign of eQVzz, for the ground level's tabulated quadrupole moment Q of +751 mb (Stone, IAEA, INDC(NDS)-0833, 2021).", "At Ir, a coarser mesh of k-points changes the quadrupole splitting by 0.08 mm/s.", "By Löwdin's projections in the DFT code, Ir's d orbitals hold 8.57 electrons, and dxy + dx²−y² − (dxz + dyz)/2 − dz² is −0.02, with z along the axis of Vzz. These counts move charge from anions to cations, so they compare only between sites with like neighbours, and to about 0.03 electron. A positive imbalance makes Vzz more positive, but uneven p orbitals, which aren't counted, often outweigh it.", "The isomer shift is against Ir metal, from the density at the nucleus by a straight line that is fitted to the measured shifts of 7 sites. So few sites make the known error itself unsure, and five of them are complex ions, which we calculated in salts of our own choice."]}, "run_times": {"this_property": ["r²SCAN single point with electric field gradients (13 atoms, 1,120 k-points): 46 s on 16 vCPUs (Intel Xeon).", "r²SCAN single point with electric field gradients on a coarser k-mesh as a check (13 atoms, 450 k-points): 72 s on 4 vCPUs (Intel Xeon).", "r²SCAN single point (13 atoms, 450 k-points): 23 s on 16 vCPUs (AMD EPYC).", "Together these used 23 vCPU-minutes."]}}